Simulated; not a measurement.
{"material": "amorphous SiO₂/largely crystalline HfO₂ with an oxide layer of 50% U and 50% Zr", "family": "dipole layers between amorphous silica and largely crystalline hafnia", "design": {"dopant": "U", "codopant": "Zr", "share": 50}, "added_cations_1e14_per_cm2": {"U": 3.63, "Zr": 3.63}, "method": "Learned potentials made this structure. NEP89 quenched the two films, and PET-MAD relaxed them, and then, with every mass set to 25 u, melted the middle of the stack at 5000 K, held it at 3200 K for 4.5 ps, cooled it to 1400 K in 9 ps and then to 100 K, and relaxed it. r²SCAN at 500 eV (PAW, Γ point, dipole correction) then relaxed it for up to 12 steps, towards 0.12 eV/Å. Atoms tagged 0 stayed where the potentials put them, and those tagged 2 moved as one body. The undoped stacks' and crystalline oxides' values were calculated beforehand in the DFT code, with the same PAW files. A threshold shift is the vacuum step of a blank, which is the same stack with a layer of HfO₂, less this stack's.", "check_against_measurements": "This method missed its check: for six elements, differences between mean shifts were 0.32 V off, where 0.25 was allowed and predicting no change gives 0.44. That supports a large change's direction, and not its size. The other quantities are unchecked. No measured shift was compared for U. No measured shift was compared for Zr.", "limits": "There is no silicon channel, gate metal or fixed charge, and the layer was put at the interface by hand. The potentials have no explicit long-range electrostatics. PET-MAD's energies favour large dipoles more than r²SCAN's do, so it probably exaggerates differences between layers. The slab's free faces can set its gap. The melt's height is fixed by an assumed volume for each oxide, which the added thickness mostly repeats.", "note": "This is one small glass. Its step scatters from glass to glass by 0.6 to 1.2 V, depending on the layer, so only the mean of many is a prediction. A state's shares are as the DFT code divides it among the atoms, and another division would give other shares.", "zero_of_the_shifts": "The blank only adds HfO₂ to HfO₂, which should shift nothing, yet its vacuum step lies 0.26 ± 0.05 V from that of the stack with no layer, for an unknown cause. So the zero of these shifts is unsure by about that much, and those from the blank were mostly more negative than the measured ones. This layer's mean shift is negative from the blank and positive from the stack with no layer, so the calculation doesn't show which way it moves a threshold.", "threshold_shift_of_all_cells_V": {"mean": -0.184, "standard_error": 0.067, "cells": 123, "mean_from_the_stack_with_no_layer": 0.084}, "left_out_of_the_mean_because": "the gap was under 0.2 eV", "r2SCAN": {"vacuum_step_hafnia_less_silica_eV": -2.588, "slab_gap_eV": 0.031, "highest_filled_state_shares": {"O": 0.95, "Si": 0.05, "Hf": 0.0, "Zr": 0.0, "U": 0.0}, "lowest_empty_state_shares": {"O": 0.08, "Si": 0.0, "Hf": 0.0, "Zr": 0.0, "U": 0.92}, "threshold_shift_V": 0.692, "largest_force_left_eV_per_angstrom": 0.092, "dopants": {"U": {"effective_coordination_number": 4.78, "oxygen_bond_angstrom": 2.034, "share_of_its_oxygens_on_Si": 0.18, "share_of_its_oxygens_on_Hf": 0.55}, "Zr": {"effective_coordination_number": 5.97, "oxygen_bond_angstrom": 2.127, "share_of_its_oxygens_on_Si": 0.19, "share_of_its_oxygens_on_Hf": 0.48}}, "Si_O_Si_bridges": 43, "oxygens_on_one_Si": 10, "O_O_bonds": 0}, "structure_from_the_learned_potentials": {"cell_angstrom": [10.5, 10.5, 30.0], "elements": "O O O O Si Si O Si Si Si Si O O Si O O O O Si O O O Si O O O Si Si O Si Si Si Si O O O O Si O O O Si O Si O O O O Si O O O O O O Si Si O Si O O O O O Si O O O O Si O O Hf O O O O O O O O O O O O O O Hf O Hf O Hf O O Hf O O O O O Hf Hf O Hf O O O O O Hf O Hf Hf Hf O Hf O Hf O Hf O O O O O O Hf Hf Hf O Hf O O O Hf Hf Hf O O O O Hf Hf O O O Zr O Zr U O O O O O U O O O Zr O O O U O O O O Zr O U O", "tags": "1110011010111111010010010010010001010111011110111000001101001110101001011121111211222112221122121211212122222221122212121212111222121121211211121111111111111111111111111111", "positions_angstrom": [[1.478, 5.053, 11.474], [2.345, 7.045, 15.081], [9.841, 3.962, 12.593], [1.158, 9.436, 7.395], [10.282, 9.322, 8.202], [7.138, 5.971, 12.555], [10.015, 7.962, 14.654], [3.871, 9.848, 6.71], [0.913, 3.789, 12.313], [7.702, 5.45, 6.661], [3.68, 0.278, 9.579], [4.285, 7.218, 11.013], [1.047, 6.976, 9.878], [9.366, 8.147, 13.196], [4.559, 8.957, 13.078], [1.102, 2.594, 11.265], [6.388, 6.367, 6.462], [10.498, 0.359, 11.904], [8.786, 3.986, 9.054], [4.925, 8.612, 6.54], [10.242, 4.651, 9.41], [4.45, 1.598, 9.031], [5.206, 7.167, 7.223], [8.112, 10.479, 10.594], [5.641, 7.363, 8.788], [8.546, 9.056, 5.622], [3.906, 8.692, 11.539], [4.771, 2.083, 7.518], [7.656, 3.997, 5.927], [1.112, 5.372, 9.891], [1.164, 9.407, 5.784], [3.706, 4.853, 8.118], [9.131, 0.048, 6.025], [4.756, 5.031, 9.393], [3.899, 6.18, 7.182], [8.216, 3.442, 10.45], [9.299, 10.493, 7.654], [8.431, 3.332, 12.065], [3.237, 1.853, 15.33], [7.138, 9.044, 15.835], [9.624, 7.906, 7.741], [8.831, 0.304, 11.942], [2.298, 8.775, 11.443], [7.033, 2.028, 15.642], [4.516, 9.928, 10.686], [0.422, 7.996, 5.376], [2.256, 0.652, 10.239], [6.604, 6.177, 11.031], [5.342, 6.41, 10.061], [3.931, 3.467, 7.286], [6.352, 2.299, 7.386], [4.395, 0.877, 6.475], [0.125, 0.099, 5.318], [2.744, 9.601, 5.525], [5.869, 1.0, 15.048], [1.414, 1.043, 11.562], [9.46, 7.758, 6.106], [6.194, 6.458, 13.771], [7.792, 2.586, 6.732], [8.871, 6.288, 5.885], [7.347, 4.363, 12.692], [7.148, 3.626, 15.296], [3.005, 0.489, 18.89], [8.246, 1.367, 5.742], [2.016, 1.807, 14.29], [8.867, 2.793, 7.943], [2.352, 1.001, 12.906], [2.251, 5.004, 8.817], [7.91, 5.144, 8.267], [0.88, 8.29, 10.785], [3.472, 9.816, 8.298], [0.178, 9.329, 9.758], [1.601, 6.128, 19.355], [9.097, 2.678, 17.48], [1.287, 9.555, 24.679], [8.227, 4.497, 18.957], [4.317, 9.678, 16.303], [2.947, 6.19, 21.033], [2.992, 7.788, 18.967], [6.529, 6.057, 24.682], [2.922, 9.505, 20.964], [0.192, 6.075, 20.842], [1.601, 7.805, 22.862], [9.344, 9.56, 24.629], [9.341, 6.064, 24.637], [9.309, 6.431, 17.058], [5.595, 0.595, 18.864], [5.382, 0.807, 24.25], [4.132, 4.314, 22.669], [7.974, 6.06, 23.16], [0.411, 0.718, 18.764], [6.918, 9.502, 19.425], [4.131, 0.807, 22.664], [6.857, 4.309, 22.866], [0.118, 7.976, 16.524], [6.856, 0.808, 22.866], [5.503, 9.526, 20.877], [4.087, 6.067, 24.627], [8.158, 6.039, 20.988], [3.618, 2.629, 17.909], [5.385, 4.309, 24.254], [9.588, 0.84, 20.493], [6.855, 7.809, 22.868], [6.842, 6.132, 19.28], [1.604, 0.807, 22.862], [9.384, 0.809, 22.676], [9.343, 2.558, 24.631], [6.53, 9.559, 24.682], [1.602, 4.311, 22.856], [2.719, 9.556, 23.146], [4.088, 9.56, 24.619], [4.291, 0.69, 20.506], [4.38, 4.302, 20.544], [0.139, 0.807, 24.257], [9.383, 4.311, 22.677], [5.381, 7.808, 24.254], [0.717, 1.144, 14.972], [0.14, 4.308, 24.258], [1.77, 9.094, 17.085], [0.137, 7.806, 24.26], [0.195, 9.609, 20.735], [1.286, 6.054, 24.68], [8.194, 9.549, 21.045], [1.286, 2.561, 24.673], [1.109, 2.613, 17.16], [8.117, 0.716, 19.107], [10.091, 0.98, 16.589], [2.722, 6.058, 23.149], [7.972, 9.559, 23.158], [4.089, 2.559, 24.618], [9.555, 4.344, 20.548], [6.53, 2.558, 24.678], [8.215, 2.618, 20.922], [5.462, 6.084, 20.783], [7.974, 2.558, 23.156], [9.542, 7.829, 20.568], [2.721, 2.56, 23.144], [2.949, 2.441, 20.869], [0.296, 4.528, 18.847], [9.384, 7.806, 22.676], [5.767, 4.308, 19.066], [4.318, 7.799, 20.561], [1.599, 9.511, 19.212], [4.131, 7.807, 22.666], [6.802, 5.793, 17.011], [5.456, 2.433, 20.699], [6.821, 2.464, 19.208], [8.428, 1.268, 15.541], [3.351, 7.771, 16.801], [9.347, 4.53, 17.035], [8.121, 7.835, 19.129], [8.44, 6.882, 12.785], [4.157, 4.656, 14.557], [8.522, 9.576, 13.09], [5.637, 7.851, 18.912], [1.853, 2.569, 18.932], [5.01, 7.447, 15.632], [9.667, 9.609, 16.964], [0.357, 7.822, 18.974], [4.447, 1.151, 16.795], [1.531, 6.332, 17.26], [10.496, 8.061, 12.076], [0.186, 4.673, 15.578], [5.82, 9.122, 14.647], [8.331, 1.787, 12.548], [2.833, 4.488, 19.273], [0.243, 2.584, 20.527], [1.722, 3.429, 13.735], [2.234, 5.198, 15.567], [6.301, 2.209, 17.135], [5.607, 5.282, 15.599], [3.864, 5.61, 16.851]]}, "structure_after_r2SCAN": {"cell_angstrom": [10.5, 10.5, 30.0], "elements": "O O O O Si Si O Si Si Si Si O O Si O O O O Si O O O Si O O O Si Si O Si Si Si Si O O O O Si O O O Si O Si O O O O Si O O O O O O Si Si O Si O O O O O Si O O O O Si O O Hf O O O O O O O O O O O O O O Hf O Hf O Hf O O Hf O O O O O Hf Hf O Hf O O O O O Hf O Hf Hf Hf O Hf O Hf O Hf O O O O O O Hf Hf Hf O Hf O O O Hf Hf Hf O O O O Hf Hf O O O Zr O Zr U O O O O O U O O O Zr O O O U O O O O Zr O U O", "tags": "1110011010111111010010010010010001010111011110111000001101001110101001011121111211222112221122121211212122222221122212121212111222121121211211121111111111111111111111111111", "positions_angstrom": [[1.418, 4.991, 11.434], [1.883, 6.944, 14.792], [9.6, 4.102, 12.398], [1.158, 9.436, 7.395], [10.282, 9.322, 8.202], [6.853, 5.831, 12.554], [9.722, 8.012, 14.469], [3.871, 9.848, 6.71], [0.644, 3.782, 12.155], [7.702, 5.45, 6.661], [3.622, 0.299, 9.568], [4.147, 7.264, 10.971], [1.056, 6.968, 9.851], [9.05, 8.1, 13.014], [4.321, 8.919, 13.138], [0.774, 2.542, 11.161], [6.388, 6.367, 6.462], [10.336, 0.249, 11.782], [8.786, 3.986, 9.054], [4.925, 8.612, 6.54], [10.223, 4.64, 9.43], [4.45, 1.598, 9.031], [5.206, 7.167, 7.223], [7.977, 10.541, 10.388], [5.641, 7.363, 8.788], [8.546, 9.056, 5.622], [3.719, 8.696, 11.587], [4.771, 2.083, 7.518], [7.656, 3.997, 5.927], [1.1, 5.373, 9.854], [1.164, 9.407, 5.784], [3.706, 4.853, 8.118], [9.131, 0.048, 6.025], [4.711, 5.04, 9.41], [3.899, 6.18, 7.182], [8.066, 3.424, 10.358], [9.299, 10.493, 7.654], [8.252, 3.302, 11.952], [2.583, 1.9, 15.314], [6.072, 9.478, 16.629], [9.624, 7.906, 7.741], [8.673, 0.283, 11.763], [2.093, 8.741, 11.558], [6.331, 2.003, 15.471], [4.333, 9.944, 10.756], [0.422, 7.996, 5.376], [2.167, 0.693, 10.182], [6.458, 6.175, 11.039], [5.23, 6.452, 10.049], [3.931, 3.467, 7.286], [6.352, 2.299, 7.386], [4.395, 0.877, 6.475], [0.125, 0.099, 5.318], [2.744, 9.601, 5.525], [5.158, 0.976, 14.866], [1.208, 1.011, 11.44], [9.46, 7.758, 6.106], [5.726, 6.074, 13.702], [7.792, 2.586, 6.732], [8.871, 6.288, 5.885], [7.129, 4.241, 12.625], [6.52, 3.582, 15.112], [2.242, 0.462, 18.557], [8.246, 1.367, 5.742], [1.47, 1.783, 14.175], [8.867, 2.793, 7.943], [2.038, 1.026, 12.858], [2.251, 5.004, 8.817], [7.91, 5.144, 8.267], [0.739, 8.231, 10.787], [3.472, 9.816, 8.298], [0.143, 9.314, 9.756], [0.767, 6.143, 19.081], [8.426, 2.686, 17.094], [0.357, 9.553, 24.374], [7.416, 4.418, 18.67], [3.494, 9.68, 16.068], [2.054, 6.209, 20.75], [2.172, 7.781, 18.708], [5.6, 6.054, 24.377], [2.053, 9.531, 20.673], [-0.683, 6.082, 20.539], [0.672, 7.802, 22.558], [8.415, 9.558, 24.325], [8.412, 6.062, 24.332], [8.544, 6.429, 16.74], [4.792, 0.662, 18.648], [4.452, 0.805, 23.946], [3.202, 4.312, 22.364], [7.044, 6.058, 22.855], [-0.373, 0.739, 18.471], [6.093, 9.478, 18.948], [3.202, 0.805, 22.359], [5.928, 4.307, 22.562], [-0.613, 7.984, 16.381], [5.927, 0.806, 22.561], [4.653, 9.499, 20.484], [3.158, 6.065, 24.322], [7.28, 6.021, 20.69], [2.917, 2.668, 17.85], [4.456, 4.306, 23.949], [8.719, 0.815, 20.2], [5.926, 7.806, 22.564], [6.007, 6.105, 19.009], [0.675, 0.805, 22.557], [8.454, 0.806, 22.371], [8.414, 2.556, 24.326], [5.601, 9.556, 24.377], [0.673, 4.309, 22.552], [1.79, 9.554, 22.841], [3.159, 9.557, 24.314], [3.466, 0.668, 20.244], [3.534, 4.286, 20.262], [-0.79, 0.804, 23.952], [8.453, 4.309, 22.372], [4.452, 7.806, 23.95], [0.113, 1.118, 14.744], [-0.79, 4.305, 23.953], [1.048, 9.078, 16.84], [-0.793, 7.803, 23.956], [-0.657, 9.611, 20.43], [0.356, 6.051, 24.376], [7.318, 9.548, 20.69], [0.357, 2.558, 24.368], [0.469, 2.614, 16.884], [7.316, 0.75, 18.78], [9.393, 0.96, 16.298], [1.793, 6.056, 22.844], [7.042, 9.556, 22.853], [3.159, 2.557, 24.313], [8.715, 4.347, 20.26], [5.601, 2.556, 24.373], [7.333, 2.609, 20.658], [4.592, 6.066, 20.512], [7.044, 2.556, 22.852], [8.676, 7.848, 20.272], [1.791, 2.558, 22.839], [2.039, 2.426, 20.592], [-0.521, 4.525, 18.531], [8.455, 7.803, 22.371], [4.947, 4.295, 18.823], [3.489, 7.782, 20.273], [0.803, 9.516, 18.935], [3.202, 7.805, 22.361], [6.145, 5.702, 16.82], [4.576, 2.442, 20.482], [5.995, 2.48, 19.009], [7.665, 1.14, 15.317], [2.642, 7.731, 16.546], [8.53, 4.542, 16.71], [7.303, 7.792, 18.81], [8.018, 6.854, 12.972], [3.498, 4.553, 14.377], [8.307, 9.548, 12.852], [4.789, 7.773, 18.596], [1.017, 2.589, 18.695], [4.53, 7.469, 15.555], [8.91, 9.619, 16.701], [-0.462, 7.834, 18.687], [3.676, 1.158, 16.781], [0.84, 6.363, 16.969], [10.151, 7.824, 11.886], [-0.519, 4.658, 15.369], [5.261, 9.276, 14.918], [8.263, 1.764, 12.432], [1.98, 4.508, 19.014], [-0.647, 2.585, 20.241], [1.237, 3.401, 13.665], [1.564, 5.147, 15.325], [5.546, 2.238, 16.922], [4.906, 5.206, 15.428], [3.186, 5.562, 16.654]]}, "run_times": ["melt and quench of 2 cells with the learned potential PET-MAD, 64 runs (172 atoms): 4,223 to 6,069 s each on 4 vCPUs (AMD EPYC).", "r²SCAN relaxation, 127 runs (172 atoms): 439 to 5,403 s each on 16 vCPUs (AMD EPYC, Intel Xeon).", "HSE06 single point, 4 runs (172 atoms): 706 to 1,193 s each on 16 vCPUs (AMD EPYC, Intel Xeon)."]}